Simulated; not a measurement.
{"formula": "CaLaF5", "space_group": "C2/c", "property": "relaxed structure and formation energy", "method": {"name": "r²SCAN", "program": "dft", "known_error": "On oxides and halides in our tests, it missed measured formation enthalpies by 0.07 eV per atom and volumes by 1% on average. Its competing phases and elements may have used any of our builds. Put on one zero, their energies agreed within 0.13 meV per atom in nine of ten, but about one magnetic run in fifty ended in another state."}, "notes": ["The hull is built from a list of measured and predicted phases of these elements, in the same method. Most of those were relaxed by a learned potential and then loosely by DFT, which in a few left the potential's cell as it was.", "A label such as F1 counts that element's sites, in the structure's order.", "The formation energy is relative to fcc Ca, double hcp La and F₂ molecules.", "Our list of phases has no other structure of this formula, so none was compared.", "The gap of a halide in r²SCAN is typically 25 to 35% too narrow, by our tests."], "values": {"formation_energy_eV_per_atom": -4.253, "energy_above_hull_meV_per_atom": 142, "cohesive_energy_eV_per_atom": 5.74, "band_gap_eV": 7.42, "gap_is_direct": false, "least_direct_gap_eV": 7.46, "density_g_per_cm3": 4.6, "volume_Å3_per_atom": 14.13, "magnetic_order": "none", "dimensions_of_bonding": 3, "is_polar": false, "nearest_neighbours_Å": {"Ca–F": 2.35, "La–F": 2.36}, "neighbours": {"Ca": "10 F at 2.35 to 2.97 Å", "La": "8 F at 2.36 to 2.44 Å [LaF₈ square antiprism]", "F1": "2 La at 2.36 Å (135° apart) and 2 Ca at 2.97 Å", "F2": "3 Ca (1 at 2.35, 1 at 2.51 and 1 at 2.66 Å) and 1 La at 2.42 Å", "F3": "2 La at 2.38 and 2.44 Å and 1 Ca at 2.51 Å"}, "shortest_distances_of_other_pairs_Å": {"Ca–La": 3.74, "La–La": 3.81}, "lowest_mixture_of_other_formulas": [{"formula": "LaF3", "space_group": "P-3c1", "share_of_atoms": 0.571, "formation_energy_eV_per_atom": -4.508, "structure_is_from": "the Materials Project"}, {"formula": "CaF2", "space_group": "Fm-3m", "share_of_atoms": 0.429, "formation_energy_eV_per_atom": -4.245, "structure_is_from": "the Materials Project"}], "energy_above_that_mixture_meV_per_atom": 142}, "structure": {"cell": {"a": 4.362, "b": 15.895, "c": 5.716, "beta": 93.58}, "sites": [["Ca", "4e", 0, 0.1854, 0.25], ["La", "4e", 0, 0.4209, 0.25], ["F", "4e", 0, 0.8647, 0.25], ["F", "8f", -0.0005, 0.3005, -0.0089], ["F", "8f", 0.2482, 0.4507, 0.624]], "relaxed_in": "r²SCAN", "before_relaxation": {"source": "a guess, made by putting other elements into a structure that a learned potential had relaxed, and scaling its cell", "space_group": "C2/c", "cell": {"a": 4.287, "b": 15.738, "c": 5.719, "beta": 92.71}, "sites": [["Ca", "4e", 0, 0.1765, 0.25], ["La", "4e", 0, 0.4245, 0.25], ["F", "4e", 0, 0.8773, 0.25], ["F", "8f", 0.0101, 0.3113, 0.0039], ["F", "8f", 0.2284, 0.4608, 0.6017]]}}, "notes_on_the_results": {"notes": ["DFT reaches this structure both by itself and after a learned potential has taken the relaxation's first steps. No distortion of lower symmetry was looked for, except any that an order of spins or orbitals brings, so the crystal may be unstable against one.", "Through its 10 F, Ca shares faces with 2 La, edges with 6 Ca and 3 La, and corners with 2 Ca and 2 La. Through its 8 F, La shares faces with 2 Ca, edges with 3 Ca and 2 La, and corners with 2 Ca and 2 La.", "No moments survive from a start with parallel spins.", "The band gap is indirect, from Γ to the zone-boundary point k = (0.5, 0.5, 0). The least direct gap lies at Γ. Here k is in the reciprocal axes of the conventional cell."]}, "run_times": {"relaxation_and_ground_state": ["The learned potential PET-MAD, first guess at the structure, which DFT may not use (14 atoms): 15 s on 4 vCPUs (AMD EPYC).", "r²SCAN single point, 2 runs (14 atoms, 48 k-points, spin-polarised): 17 to 19 s each on 4 vCPUs (AMD EPYC).", "r²SCAN single point (14 atoms, 216 k-points): 8 s on 16 vCPUs (AMD EPYC).", "r²SCAN relaxation, 2 runs (14 atoms): 19 s (36 k-points, 6 steps) and 24 s (48 k-points, 7 steps) on 4 vCPUs (AMD EPYC).", "r²SCAN single point with band energies (14 atoms, 48 k-points, bands at 121 k-points): 10 s on 16 vCPUs (AMD EPYC).", "r²SCAN single point with band energies (14 atoms, 48 k-points, bands at 35 k-points): 13 s on 4 vCPUs (AMD EPYC).", "Together these used 12 vCPU-minutes."]}}